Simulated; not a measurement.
{"formula": "ScHf2Zn9", "space_group": "R-3m", "property": "Bader charges", "method": {"name": "r²SCAN, with Bader's analysis of the density", "program": "our DFT code", "known_error": "In our tests on over 100 crystals, our DFT code's and VASP's mean charges of an element differed by 0.01 e in the median, and by about 0.3 e at most, in perchlorates, where our DFT code's match a calculation with all the electrons."}, "notes": ["Sites are numbered by element in the order of the structure's list, and are given only where an element's atoms differ by 0.05 e or more.", "A Bader charge is not an oxidation state: in a salt it's usually smaller, and in an alloy it also counts how the atoms share the space.", "Our own script averages the atoms' charges, and gives any maximum of the density on a bond between two like atoms of a non-metal or metalloid to those atoms.", "Electrons between the atoms, as in an electride, count as an atom's unless the density has a maximum there.", "The values leave out spin–orbit coupling.", "The remaining notes are on the crystal's structure and ground state.", "r²SCAN can give a metal moments that are too large, or that the real one lacks, and can choose the wrong order."], "values": {"mean_charges_e": {"Sc": 1.51, "Hf": 1.19, "Zn": -0.43}, "charges_of_unlike_sites_e": {"Zn1": -0.41, "Zn2": -0.32, "Zn3": -0.47}, "mean_basin_volumes_Å3": {"Sc": 12.9, "Hf": 16.7, "Zn": 15.9}}, "structure": {"cell": {"a": 5.163, "c": 24.655}, "sites": [["Sc", "3a", 0, 0, 0], ["Hf", "6c", 0, 0, 0.1437], ["Zn", "3b", 0, 0, 0.5], ["Zn", "6c", 0, 0, 0.3349], ["Zn", "18h", 0.1632, 0.8368, 0.2488]], "relaxed_in": "r²SCAN", "starting_structure": "a calculated one from the Alexandria database"}, "ground_state": {"method": "r²SCAN", "program": "our DFT code", "energy_above_hull_meV_per_atom": 3, "magnetic_order": "ferromagnetic"}, "run_times": {"this_property": ["Our DFT code, r²SCAN single point with Bader charges (12 atoms, 512 k-points, spin-polarised): 49 s on 16 vCPUs (AMD EPYC)."]}}